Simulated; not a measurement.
{"property": "hyperfine couplings of a paramagnetic defect, as ESR and ENDOR would see them", "host": "β-Ga₂O₃", "formula": "Ga2O3", "defect": "Zr on a site of Ga next to a vacancy of Ga", "symbol": "Zr_Ga–v_Ga", "charge": 0, "spin_S": "1", "lies_on": "site 1 of Ga's 2 kinds (4 O at a mean 1.84 Å in the crystal) and site 1 of Ga's 2 kinds (4 O at a mean 1.84 Å in the crystal)", "method": "Every coupling is calculated by DFT, and not measured, in the plane-wave PAW program VASP 6.6.1 (a patched build), with the tensors as in Szász, Hornos, Marsman and Gali (Phys. Rev. B 88, 075202). Each is under its method's name: the screened hybrid HSE06; DD-PBE0, an unscreened hybrid with a share of 1/ε∞ = 0.265 of exact exchange (with ε∞ from r²SCAN in our DFT code); the meta-GGA r²SCAN; or the GGA PBEsol. With less exact exchange a trapped carrier tends to spread further. The cell has 170 sites, on r²SCAN's lattice from our DFT code, with the Γ point alone, a cutoff of 405 eV and the PAW files Ga_d_GW, O and Zr_sv_GW. The starting structure and the spin came from an earlier search over sites, shapes and spins, in r²SCAN and HSE06 in our DFT code. Further HSE06 relaxations in that program led to a lower state, which is the one used here. HSE06 relaxed it at that spin, aiming at forces under 0.05 eV/Å. Each method was then made self-consistent at that one structure and spin, from HSE06's orbitals. The contact term includes VASP's perturbative term for the core's polarisation at O, which VASP finds with a GGA's potential in every method. It leaves out the frozen core's polarisation at Ga and Zr. No zero-field splitting is given, since this method can't give one for spins on heavier atoms or on separate anions. The calculation is scalar-relativistic, with no spin–orbit coupling, and so has no g shift and no orbital term. It has no vibrations either. Nuclear spins, moments and abundances are from EasySpin's table, after Stone (IAEA INDC(NDS)-0658 and 0650).", "lab_check": "For nuclei other than transition-metal guests' own, the method passed its check against 73 measured couplings of 45 centres: HSE06's median error in a coupling's size was 7%, with 65 within 30%. DD-PBE0's was 7%, r²SCAN's 10% and PBEsol's 19%. HSE06's median error in 16 measured quadrupole couplings' sizes was 8%, and 58 of 71 centres had the point group of their source's model. Signs weren't checked, and many of the measured values were read from abstracts or from others' tables. Another 8 measured centres have no finished calculation.", "known_error": "In tests in HSE06 on a few centres, the largest coupling of the atom with the most spin changed by up to 7% in a cell twice as large (5 centres, in SiC, AlN, Si₃N₄ and HfO₂), by up to 3% with a higher cutoff and finer grids (9 centres), and by under 1% when relaxed further (10). In the first two of those tests, weaker couplings changed by up to 11% and 6%. All of those were at the Γ point. For five more centres in smaller cells of InGaZnO₄, In₂O₃ and ZnO, three of them at a mean-value point, the higher cutoff and finer grids changed none by over 4%. In narrower gaps the spin reaches further, and the errors are larger: for Se⁺ in Si, in PBEsol, 512 sites on a mesh changed the nearest Si's coupling by about 20%, and a weaker one by over a factor of two. Each PAW file was tested on a few small radicals or free ions, against all-electron X2C in PySCF in the same functional, with the coupling's operator by our own code. Each isotope below has VASP's error in a for the worst test with s-like spin, and for the worst with pure p or d spin, whose a comes from polarisation alone, where there was such a test. Those errors are percentages of the all-electron HSE06 value, and a positive one lies on the side away from zero. With p or d spin, much of r²SCAN's and PBEsol's difference from HSE06 in a is this error in the core's treatment, so b and the atoms' spins compare the functionals more fairly. The field gradients weren't tested in that way. Quadrupole couplings of B, Zn, Ga, Ge and In may be somewhat off. Searching 61 defects again, with three times the random moves, found a lower state at 7 of their 183 stable charges (4%).", "definitions": "Couplings are for H = S·A·I, with the state's whole spin S, and include the sign of the isotope's magnetic moment. The isotropic part a is the contact term. The axial part b is half of the dipolar principal value of largest size, so an axial tensor has a + 2b along its axis and a − b across it. At g = 2, 28.0 MHz splits a line by 1 mT. Vzz is the electric field gradient's principal value of largest size, and η is |Vxx − Vyy|/|Vzz|. In the methods other than HSE06, b and Vzz are from the principal values whose axes lie nearest to HSE06's. An atom's spin is the net spin, in electrons, of all the space that is nearer to it than to any other atom, so a vacancy's is shared among its neighbours. The parts by angular momentum are those within its PAW sphere, which misses much of a diffuse orbital and can take in some of a neighbour's. Places are in Å from the defect's middle. They and the axes are in the Cartesian frame of the primitive cell below. A small v is a vacancy.", "notes": ["A small a of Zr is rough, and wasn't used in finding the point group. The couplings were calculated with VASP's fine grid doubled. "], "structure_in_HSE06": {"in_words": "One Zr lies between the sites, with 6 O at 2.07 Å. A 4-fold site of Ga is empty, 1.80 Å from the Zr. A 4-fold site of Ga is empty, 1.81 Å from the Zr. The two empty sites are 3.61 Å apart.", "atoms_as_element_x_y_z_spin": ["Zr 0.00 0.00 0.00 0.00", "O 1.19 0.00 3.48 0.94", "O -1.19 0.00 -3.48 0.94", "O -0.39 -1.52 1.35 0.01", "O 0.39 1.52 -1.35 0.01", "O 0.39 -1.52 -1.35 0.01", "O -0.39 1.52 1.35 0.01", "O -2.06 0.00 -0.22 0.00", "O 2.06 0.00 0.22 0.00"]}, "spin_on_all_atoms_by_element": {"HSE06": {"Ga": -0.03, "O": 2.03, "Zr": 0.0}, "DD-PBE0": {"Ga": -0.03, "O": 2.03, "Zr": 0.0}, "r²SCAN": {"Ga": -0.04, "O": 2.04, "Zr": 0.0}, "PBEsol": {"Ga": -0.03, "O": 2.03, "Zr": 0.0}}, "isotopes": {"⁹¹Zr": {"I": "5/2", "γ/2π_MHz/T": -3.975, "Q_barn": -0.176, "natural_abundance_percent": 11.22, "tests_on_radicals": {"with pure d spin": {"all_electron_a_in_HSE06_MHz": 241, "VASP's_error_percent": {"HSE06": 16, "r²SCAN": 58}}, "with s-like spin": {"all_electron_a_in_HSE06_MHz": -255, "VASP's_error_percent": {"HSE06": -12, "r²SCAN": -9, "PBEsol": -10}}, "VASP's_error_in_b_in_HSE06_percent": 0}}, "¹⁷O": {"I": "5/2", "γ/2π_MHz/T": -5.774, "Q_barn": -0.0256, "natural_abundance_percent": 0.038, "tests_on_radicals": {"with s-like spin": {"all_electron_a_in_HSE06_MHz": -275, "VASP's_error_percent": {"HSE06": 3, "r²SCAN": 15, "PBEsol": 6}}, "with pure p spin": {"all_electron_a_in_HSE06_MHz": -58.8, "VASP's_error_percent": {"HSE06": 5, "r²SCAN": 69, "PBEsol": 19}}, "VASP's_error_in_b_in_HSE06_percent": 2}}, "⁶⁹Ga": {"I": "3/2", "γ/2π_MHz/T": 10.248, "Q_barn": 0.171, "natural_abundance_percent": 60.108, "tests_on_radicals": {"with s-like spin": {"all_electron_a_in_HSE06_MHz": 1783, "VASP's_error_percent": {"HSE06": -1, "r²SCAN": -3, "PBEsol": 0}}, "with pure p spin": {"all_electron_a_in_HSE06_MHz": -310, "VASP's_error_percent": {"HSE06": 22, "r²SCAN": 31, "PBEsol": 5}}, "VASP's_error_in_b_in_HSE06_percent": -2}}}, "about_the_shells": "No symmetry was imposed on the runs. The approximate point group has those of the crystal's operations that keep the nearby atoms within 0.07 Å (0.2 Å in a flexible network, if its bonds match), and the main spins and their couplings within 15%, in HSE06 or on a mesh if one was run. Spins and tensors are averaged over it, since the supercell and its k-point often have less symmetry than the defect. Where they split like nuclei by more than that, the group found is too low. A shell is the nuclei of one element that lie about as far from the defect's middle and whose principal values match within about 5% of the largest, by symmetry or by chance. Its values are their mean, and its place, neighbours and axis are those of one of them. Only the defect's own atoms, those with the most spin and the most strongly coupled are given, and none that lies nearly as close to the defect's image in the next cell. The values are for one frozen structure, whose spin can be gathered on fewer atoms than ESR finds. A real centre that hops or tunnels between like distortions shows their average, and one on another of the host's sites may differ.", "approximate_point_group": "C2h", "shells": [{"nucleus": "⁹¹Zr", "count": 1, "role": "the defect's own", "place_Å": "0.00 0.00 0.00", "from_the_nearest_atom_with_the_most_spin_Å": 3.67, "neighbours": "6 O at 2.07 Å", "spin_on_each_atom": {"HSE06": -0.001, "DD-PBE0": -0.001, "r²SCAN": -0.001, "PBEsol": -0.002}, "spin_in_its_sphere_in_HSE06": {"d": -0.001}, "isotropic_a_MHz": {"HSE06": 0.33, "DD-PBE0": 0.32, "r²SCAN": 0.23, "PBEsol": 0.0}, "axial_b_MHz": {"HSE06": -0.14, "DD-PBE0": -0.14, "r²SCAN": -0.15, "PBEsol": -0.17}, "principal_values_in_HSE06_MHz": [0.48, 0.46, 0.05], "axis_of_b_in_HSE06": "0.33 0.00 0.94", "quadrupole_coupling_eQVzz/h_MHz": {"HSE06": -33.3, "DD-PBE0": -33.3, "r²SCAN": -32.4, "PBEsol": -32.5}, "η_in_HSE06": 0.71}, {"nucleus": "¹⁷O", "count": 2, "role": "the one with the most spin in HSE06", "place_Å": "-1.19 0.00 -3.48", "neighbours": "2 Ga at 1.98 to 1.99 Å", "spin_on_each_atom": {"HSE06": 0.939, "DD-PBE0": 0.943, "r²SCAN": 0.903, "PBEsol": 0.794}, "spin_in_its_sphere_in_HSE06": {"s": 0.013, "p": 0.736}, "isotropic_a_MHz": {"HSE06": -22.9, "DD-PBE0": -23.6, "r²SCAN": -51.1, "PBEsol": -13.1}, "core's_part_of_a_in_HSE06_MHz": 58.2, "axial_b_MHz": {"HSE06": -67.9, "DD-PBE0": -68.1, "r²SCAN": -66.0, "PBEsol": -57.0}, "principal_values_in_HSE06_MHz": [-159, 45.6, 44.4], "axis_of_b_in_HSE06": "0.88 0.00 0.48", "quadrupole_coupling_eQVzz/h_MHz": {"HSE06": -14.8, "DD-PBE0": -14.9, "r²SCAN": -14.2, "PBEsol": -11.5}, "η_in_HSE06": 0.29}, {"nucleus": "⁶⁹Ga", "count": 4, "place_Å": "-0.78 -1.55 -4.64", "from_the_nearest_atom_with_the_most_spin_Å": 1.98, "neighbours": "6 O at 1.92 to 2.08 Å", "spin_on_each_atom": {"HSE06": -0.007, "DD-PBE0": -0.006, "r²SCAN": -0.007, "PBEsol": -0.006}, "spin_in_its_sphere_in_HSE06": {"s": -0.005, "p": -0.007, "d": 0.001}, "isotropic_a_MHz": {"HSE06": -41.6, "DD-PBE0": -41.2, "r²SCAN": -44.1, "PBEsol": -46.6}, "axial_b_MHz": {"HSE06": -0.3, "DD-PBE0": -0.31, "r²SCAN": -0.35, "PBEsol": -0.17}, "principal_values_in_HSE06_MHz": [-42.2, -41.4, -41.2], "axis_of_b_in_HSE06": "-0.04 0.82 0.58", "quadrupole_coupling_eQVzz/h_MHz": {"HSE06": 12.7, "DD-PBE0": 12.8, "r²SCAN": 12.0, "PBEsol": 11.4}, "η_in_HSE06": 0.2}, {"nucleus": "¹⁷O", "count": 4, "place_Å": "-2.69 -1.50 -5.25", "from_the_nearest_atom_with_the_most_spin_Å": 2.77, "neighbours": "4 Ga at 1.88 to 2.10 Å", "spin_on_each_atom": {"HSE06": 0.022, "DD-PBE0": 0.021, "r²SCAN": 0.029, "PBEsol": 0.041}, "spin_in_its_sphere_in_HSE06": {"s": 0.001, "p": 0.02}, "isotropic_a_MHz": {"HSE06": -1.74, "DD-PBE0": -1.8, "r²SCAN": -2.19, "PBEsol": -0.62}, "core's_part_of_a_in_HSE06_MHz": 1.65, "axial_b_MHz": {"HSE06": -2.15, "DD-PBE0": -2.09, "r²SCAN": -2.73, "PBEsol": -3.58}, "principal_values_in_HSE06_MHz": [-6.05, 0.41, 0.4], "axis_of_b_in_HSE06": "0.48 0.53 0.69", "quadrupole_coupling_eQVzz/h_MHz": {"HSE06": -2.29, "DD-PBE0": -2.29, "r²SCAN": -2.16, "PBEsol": -2.13}, "η_in_HSE06": 0.39}, {"nucleus": "⁶⁹Ga", "count": 2, "place_Å": "0.70 0.00 -7.32", "from_the_nearest_atom_with_the_most_spin_Å": 4.28, "neighbours": "4 O at 1.82 to 1.86 Å", "spin_on_each_atom": {"HSE06": 0.0, "DD-PBE0": 0.0, "r²SCAN": 0.0, "PBEsol": -0.001}, "isotropic_a_MHz": {"HSE06": -2.12, "DD-PBE0": -2.04, "r²SCAN": -2.9, "PBEsol": -3.64}, "axial_b_MHz": {"HSE06": 0.12, "DD-PBE0": 0.12, "r²SCAN": 0.14, "PBEsol": 0.13}, "principal_values_in_HSE06_MHz": [-2.32, -2.18, -1.88], "axis_of_b_in_HSE06": "-0.41 0.00 0.91", "quadrupole_coupling_eQVzz/h_MHz": {"HSE06": 15.5, "DD-PBE0": 15.5, "r²SCAN": 15.0, "PBEsol": 14.8}, "η_in_HSE06": 0.82}, {"nucleus": "⁶⁹Ga", "count": 4, "place_Å": "-4.05 -1.52 -3.96", "from_the_nearest_atom_with_the_most_spin_Å": 3.28, "neighbours": "4 O at 1.83 to 1.88 Å", "spin_on_each_atom": {"HSE06": -0.001, "DD-PBE0": -0.001, "r²SCAN": -0.001, "PBEsol": -0.001}, "isotropic_a_MHz": {"HSE06": -1.41, "DD-PBE0": -1.38, "r²SCAN": -1.62, "PBEsol": -2.44}, "axial_b_MHz": {"HSE06": 0.2, "DD-PBE0": 0.2, "r²SCAN": 0.19, "PBEsol": 0.19}, "principal_values_in_HSE06_MHz": [-1.65, -1.57, -1.01], "axis_of_b_in_HSE06": "0.81 0.53 0.24", "quadrupole_coupling_eQVzz/h_MHz": {"HSE06": 15.3, "DD-PBE0": 15.4, "r²SCAN": 15.0, "PBEsol": 15.1}, "η_in_HSE06": 0.49}], "agreement_between_methods": {"about": "Each is against HSE06. The overlap is 1 − Σ|s − s′|/Σ(|s| + |s′|) over all atoms, and is 1 where their spins are the same. The counts and the mean are over the shells above that have a principal value of 5 MHz or more in HSE06, and the mean is of the changes' sizes, in the principal value whose axis lies nearest to that of HSE06's largest. DD-PBE0 has nearly HSE06's share of exact exchange in this host, so their agreement is little test.", "DD-PBE0": {"overlap_of_the_atoms'_spins": 1.0, "shells_with_the_same_sign_of_a": "3 of 3", "same_strongest_shell": true, "mean_change_in_the_largest_principal_value_percent": 1}, "r²SCAN": {"overlap_of_the_atoms'_spins": 0.96, "shells_with_the_same_sign_of_a": "3 of 3", "same_strongest_shell": true, "mean_change_in_the_largest_principal_value_percent": 16}, "PBEsol": {"overlap_of_the_atoms'_spins": 0.86, "shells_with_the_same_sign_of_a": "3 of 3", "same_strongest_shell": true, "mean_change_in_the_largest_principal_value_percent": 20}}, "host_crystal": {"space_group": "C2/m", "primitive_cell_Å": ["0.0000 3.0398 0.0000", "-1.3888 0.0000 5.6410", "6.1283 -1.5199 0.0022"], "supercell_matrix": [[-2, -2, -1], [-4, 1, 0], [1, -1, -2]], "nearest_image_Å": 12.6}, "run_times": ["a rough start in PBEsol or PBEsol+U, an HSE06 relaxation, and the couplings in HSE06 and then in the three other methods, in VASP (169 atoms): 8,865 s on 32 vCPUs (AMD EPYC)."]}